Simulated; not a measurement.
{"formula": "Ce4NbO10", "space_group": "R-3m", "property": "plasma frequency and Fermi velocity", "method": {"name": "r²SCAN+U (U = 1 eV on Ce)", "program": "The DFT code and BoltzTraP2 26.3.1", "known_error": "In our tests on 28 metals, its plasma frequencies missed the measured ones by 13% in the median and were mostly too high, most of all in the magnets Fe and FeSn, at 1.7 and 2.6 times the measured."}, "notes": ["BoltzTraP2 interpolated the bands from 757 irreducible k-points. The sums over the Fermi surface are at 300 K, without spin–orbit coupling, averaged over magnetic domains. The plasma frequency is Drude's, unscreened. All electrons are taken to have one mean free path λ, which isn't calculated. Correlations that make electrons heavier are left out.", "These figures depend on the U, and this method can leave a real Mott insulator metallic.", "These are the figures of the magnetic order that is given, and can change much with that order.", "Where Ce's 4f states lie at the Fermi level, their correlation can make the real velocity and plasma frequency far lower.", "The remaining notes are on the crystal's structure and ground state.", "r²SCAN+U can choose the wrong magnetic order, or give one to a crystal that really has none."], "caution": "Some of these results are doubtful; see the notes after them.", "values": {"plasma_frequency_eV": 0.66, "rms_fermi_velocity_1e5_m_per_s": 0.77, "resistivity_times_mean_free_path_1e-16_ohm_m2": 92.5, "lowest_plasma_frequency_eV": 0.05, "highest_plasma_frequency_eV": 0.81, "resistivity_times_mean_free_path_along_best_axis_1e-16_ohm_m2": 61.9, "resistivity_times_mean_free_path_along_worst_axis_1e-16_ohm_m2": null, "spin_polarisation_of_current_percent": 100}, "structure": {"cell": {"a": 3.812, "c": 46.166}, "sites": [["Ce", "6c", 0, 0, 0.201], ["Ce", "6c", 0, 0, 0.397], ["Nb", "3a", 0, 0, 0], ["O", "6c", 0, 0, 0.0424], ["O", "6c", 0, 0, 0.1496], ["O", "6c", 0, 0, 0.2534], ["O", "6c", 0, 0, 0.3423], ["O", "6c", 0, 0, 0.4485]], "relaxed_in": "r²SCAN+U (U = 1 eV on Ce)", "starting_structure": "a calculated one from the Alexandria database"}, "ground_state": {"method": "r²SCAN+U", "program": "dft", "energy_above_hull_meV_per_atom": 75, "magnetic_order": "ferromagnetic", "kind_of_order_is_decided_in_this_method": false}, "notes_on_the_results": {"notes": ["The plasma frequency is 0.81 eV in the ab plane and 0.05 along c, with a root mean square of 0.66.", "The resistivity times λ is 61.9 × 10⁻¹⁶ Ω m² in the ab plane and 6600 along c, with a harmonic mean of 92.5. A product of over 999 isn't given as a value, since it is only rough, and the k-mesh's noise can make it far too low.", "The mean plasma frequency is 0.66 eV for the majority spin and 0.01 eV for the minority spin, which add in squares. In these sums the two spins have 0.36 and 0.00 states per eV and atom. With one relaxation time, the current's spin polarisation is 100%, in favour of the majority spin.", "A plasma frequency under 0.2 eV may be mostly the k-mesh's noise.", "The remaining notes are on the crystal's structure and ground state.", "The magnetic order is undecided, since the lowest states are too close to rank with confidence.", "The ground state's Fermi level lies about 0.2 eV above a gap of about 1.7 eV, with 1 electron between them for every 15 atoms.", "The crystal comes out as a metal with its U, which suits insulators: a U favours moments, and an order of charges or orbitals that would open a gap can be missed."]}, "run_times": {"this_property": ["r²SCAN+U single point with band energies, 5 runs (15 atoms, 512 k-points, spin-polarised): from 1.9 min (bands at 315 k-points) to 7.5 min (bands at 757 k-points) on 16 vCPUs, summing to 21 min.", "BoltzTraP2, band interpolation and Boltzmann transport, 3 runs (15 atoms, 18 bands): from 5 s (107 irreducible k-points) to 11 s (757 irreducible k-points) on 4 vCPUs (AMD EPYC), summing to 23 s.", "Together these used 5.5 vCPU-hours."]}}